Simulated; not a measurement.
{"formula": "Li3AlN2", "space_group": "Ia-3", "property": "point defect", "of": {"defect": "Fe on Li's site"}, "method": {"name": "HSE06 supercell at one k-point, with the atoms held where r²SCAN left them after a search in PBEsol, and corrected for its size", "program": "VASP 6.6.1, with our DFT code for the band gap and the permittivities, and pydefect 0.10.1 for the correction", "known_error": "Twelve levels of V to Ni in five semiconductors, none an oxide or halide, lay 0.2 eV too near the valence band on average and up to 0.75."}, "notes": ["VASP then ran HSE06 on five of the defect's structures and on the perfect cell, with the atoms held. Those are the states that were stable in r²SCAN or might become so, with any other spin that lay lowest in PBEsol but that neither of the two could hold, and the hybrid hasn't tested any other charge. The valence-band top is the perfect cell's highest level, moved by r²SCAN's step from its k-point to the true top, and the gap of 4.1 eV is HSE06's by our DFT code.", "Where Fe has a partly filled d or f shell, its levels are less sure, since its structures and spins come from semilocal functionals, and a hybrid too can misplace such a shell.", "Only the nearest neighbours are listed, so longer bonds may be left out.", "The remaining notes are on the crystal's structure and ground state.", "The gap in r²SCAN is typically 20 to 30% too narrow, by our tests."], "caution": "Some of these results are doubtful; see the notes after them.", "values": {"host_band_gap_eV": 4.15, "stable_charges": [2, 1, 0], "transition_levels": [{"charges": "+2/+1", "above_valence_band_eV": 1.03, "below_conduction_band_eV": 3.12}, {"charges": "+1/0", "above_valence_band_eV": 3.02, "below_conduction_band_eV": 1.13}]}, "structure": {"cell": {"a": 9.425}, "sites": [["Li", "48e", 0.1112, 0.1515, 0.3757], ["Al", "16c", 0.1154, 0.1154, 0.1154], ["N", "8a", 0, 0, 0], ["N", "24d", 0.217, 0, 0.25]], "relaxed_in": "r²SCAN", "starting_structure": "a measured one from the Crystallography Open Database"}, "ground_state": {"method": "r²SCAN", "program": "our DFT code", "energy_above_hull_meV_per_atom": 0, "magnetic_order": "none"}, "notes_on_the_results": {"notes": ["Charges from +3 to −3 were calculated, in a supercell of 96 atoms whose images lie 9.4 Å apart. There, at one mean-value k-point, away from Γ, VASP relaxed 37 defect structures with PBEsol, and then, with r²SCAN, the best at each charge that the defect held. A relaxation stops, often at its first step in the second functional, once it is predicted to gain under 4 meV more in the first or 8 meV in the second, and that gain is counted. One that runs out of steps may have up to 50 meV left. The size correction (after Kumagai and Oba) uses a static permittivity of 9.0.", "As the Fermi level rises through the gap, the defect's charge goes from +2 to +1, then 0. (+2/+1) lies 1.03 eV above the valence-band top and 3.12 eV below the conduction-band bottom. (+1/0) lies 3.02 eV above the valence-band top and 1.13 eV below the conduction-band bottom. No negative state was found to be stable in the gap.", "Counting from the valence-band top, the study from r²SCAN's energies, in the same gap, has (+2/+1) at 1.45 eV; (+1/0) at 2.96 eV.", "At a charge of +1, with four unpaired electrons and 92% of the atoms' spin on one Fe, it has 4 N at 1.99 to 2.20 Å, 4 Li at 2.30 to 2.38 Å and 1 Al at 2.58 Å, where Li had 4 N at 2.05 to 2.15 Å, 4 Li at 2.26 Å and 1 Al at 2.48 Å. At a charge of 0, with three unpaired electrons and 96% of the atoms' spin on one Fe, it has 4 N at 2.09 to 2.31 Å, 4 Li at 2.29 to 2.33 Å and 1 Al at 2.56 Å, where Li had 4 N at 2.05 to 2.15 Å, 4 Li at 2.26 Å and 1 Al at 2.48 Å. At a charge of +2, with five unpaired electrons and 84% of the atoms' spin on one Fe, it has 4 N at 1.98 to 2.01 Å, 4 Li at 2.39 Å and 1 Al at 2.57 Å, where Li had 4 N at 2.05 to 2.15 Å, 4 Li at 2.26 Å and 1 Al at 2.48 Å.", "HSE06 often makes so wide a gap too narrow, by a few tenths of an eV or, in the widest, by over 2 eV, so levels may lie further from one edge or both than is given, and one just inside the true gap may be missed."]}, "run_times": {"this_property": ["Our DFT code, r²SCAN single point (48 atoms, 3×3×3 k-mesh): 11 s on 4 vCPUs (Intel Xeon Platinum 8488C).", "Our DFT code, HSE06 single point with band energies (48 atoms, 3×3×3 k-mesh, bands at 2 k-points): 88 s on 16 vCPUs (Intel Xeon).", "Our DFT code, r²SCAN single point with band energies (48 atoms, 4×4×4 k-mesh, bands at 4 k-points): 7 s on 16 vCPUs (Intel Xeon).", "Our DFT code, r²SCAN DFPT Γ-point phonons, permittivity and Born charges with their ground state (48 atoms, 3×3×3 k-mesh, further k-points of its own for the field's response): 2.5 min on 4 vCPUs (Intel Xeon 6975P-C).", "pydefect, finite-size charge corrections, 43 runs: 1 to 3 s each on 4 vCPUs, summing to 83 s.", "Its runs, timed or not, include those on the perfect crystal, and the semilocal search for the defect's structures."]}}